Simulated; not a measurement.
{"formula": "NaMgH3", "space_group": "Pnma", "property": "shifts of the vibrations at Γ with pressure", "method": {"name": "harmonic modes at Γ, from force constants by perturbation theory in r²SCAN, in cells with 2% less and more volume, with the shape and atoms relaxed", "program": "The DFT code, with our own scripts for the modes and their slopes", "known_error": "In our tests on 14 insulators without moments, half of 62 measured slopes, all under 10 cm⁻¹ per GPa, were met within 0.4, and nine in ten within 1.1."}, "notes": ["A Grüneisen parameter is −d ln ν/d ln V, and a slope is that times the frequency over the bulk modulus, both at zero pressure and 0 K.", "In our tests, two codes' Grüneisen parameters differed by up to 0.15 for lines above 170 cm⁻¹, and mostly by up to 0.4 for those from 90 to 150, and none under 90 was compared. For a line near 90 cm⁻¹ that pressure softens fast, they were −5.9 and −4.4.", "Polar modes are taken at their transverse frequencies.", "The remaining notes are on the crystal's structure and ground state.", "The gap in r²SCAN is typically 20 to 30% too narrow, by our tests."], "structure": {"cell": {"a": 5.415, "b": 7.604, "c": 5.333}, "sites": [["Na", "4c", 0.0317, 0.25, 0.5061], ["Mg", "4a", 0, 0, 0], ["H", "4c", -0.0245, 0.25, 0.08], ["H", "8d", 0.2075, 0.5418, 0.2938]], "relaxed_in": "r²SCAN", "starting_structure": "a measured one from the Crystallography Open Database"}, "values": {"highest_mode_slope_cm-1_per_GPa": 31.3, "highest_mode_gruneisen_parameter": 0.85, "least_gruneisen_parameter_of_modes_from_50_cm-1": 0.39, "modes": [{"frequency_cm-1": 116, "symmetry": "B1u", "allowed_in": "infrared", "gruneisen_parameter": 1.7, "slope_cm-1_per_GPa": 4.9, "kinetic_energy_and_motion": "Na 85%"}, {"frequency_cm-1": 123, "symmetry": "Ag", "allowed_in": "Raman", "gruneisen_parameter": 1.9, "slope_cm-1_per_GPa": 5.6, "kinetic_energy_and_motion": "Na 99%"}, {"frequency_cm-1": 124, "symmetry": "B3u", "allowed_in": "infrared", "gruneisen_parameter": 1.5, "slope_cm-1_per_GPa": 4.7, "kinetic_energy_and_motion": "Na 78%, Mg 20%"}, {"frequency_cm-1": 127, "symmetry": "Au", "allowed_in": "neither Raman nor infrared", "gruneisen_parameter": 1.6, "slope_cm-1_per_GPa": 4.9, "kinetic_energy_and_motion": "Na 94%"}, {"frequency_cm-1": 136, "symmetry": "B2g", "allowed_in": "Raman", "gruneisen_parameter": 1.7, "slope_cm-1_per_GPa": 5.7, "kinetic_energy_and_motion": "Na 100%"}, {"frequency_cm-1": 148, "symmetry": "B3g", "allowed_in": "Raman", "gruneisen_parameter": 2.0, "slope_cm-1_per_GPa": 7.2, "kinetic_energy_and_motion": "Na 99%"}, {"frequency_cm-1": 158, "symmetry": "Ag", "allowed_in": "Raman", "gruneisen_parameter": 1.9, "slope_cm-1_per_GPa": 7.5, "kinetic_energy_and_motion": "Na 95%"}, {"frequency_cm-1": 164, "symmetry": "B2g", "allowed_in": "Raman", "gruneisen_parameter": 1.9, "slope_cm-1_per_GPa": 7.8, "kinetic_energy_and_motion": "Na 100%"}, {"frequency_cm-1": 170, "symmetry": "B2u", "allowed_in": "infrared", "gruneisen_parameter": 1.62, "slope_cm-1_per_GPa": 6.8, "kinetic_energy_and_motion": "Mg 60%, Na 31%"}, {"frequency_cm-1": 178, "symmetry": "B1g", "allowed_in": "Raman", "gruneisen_parameter": 1.15, "slope_cm-1_per_GPa": 5.0, "kinetic_energy_and_motion": "Na 99%"}, {"frequency_cm-1": 181, "symmetry": "B2u", "allowed_in": "infrared", "gruneisen_parameter": 1.18, "slope_cm-1_per_GPa": 5.3, "kinetic_energy_and_motion": "Mg 75%, Na 23%"}, {"frequency_cm-1": 182, "symmetry": "Au", "allowed_in": "neither Raman nor infrared", "gruneisen_parameter": 0.87, "slope_cm-1_per_GPa": 3.9, "kinetic_energy_and_motion": "Mg 90%"}, {"frequency_cm-1": 184, "symmetry": "B3u", "allowed_in": "infrared", "gruneisen_parameter": 1.95, "slope_cm-1_per_GPa": 8.9, "kinetic_energy_and_motion": "Na 55%, Mg 41%"}, {"frequency_cm-1": 199, "symmetry": "B1u", "allowed_in": "infrared", "gruneisen_parameter": 1.67, "slope_cm-1_per_GPa": 8.2, "kinetic_energy_and_motion": "Na 53%, Mg 43%"}, {"frequency_cm-1": 214, "symmetry": "Au", "allowed_in": "neither Raman nor infrared", "gruneisen_parameter": 0.57, "slope_cm-1_per_GPa": 3.0, "kinetic_energy_and_motion": "Mg 99%"}, {"frequency_cm-1": 247, "symmetry": "B3u", "allowed_in": "infrared", "gruneisen_parameter": 1.34, "slope_cm-1_per_GPa": 8.2, "kinetic_energy_and_motion": "Mg 94%"}, {"frequency_cm-1": 281, "symmetry": "B1u", "allowed_in": "infrared", "gruneisen_parameter": 1.18, "slope_cm-1_per_GPa": 8.2, "kinetic_energy_and_motion": "Mg 86%"}, {"frequency_cm-1": 300, "symmetry": "B2u", "allowed_in": "infrared", "gruneisen_parameter": 0.76, "slope_cm-1_per_GPa": 5.6, "kinetic_energy_and_motion": "Mg 99%"}, {"frequency_cm-1": 305, "symmetry": "B3u", "allowed_in": "infrared", "gruneisen_parameter": 1.17, "slope_cm-1_per_GPa": 8.8, "kinetic_energy_and_motion": "Mg 78%, Na 20%"}, {"frequency_cm-1": 307, "symmetry": "Au", "allowed_in": "neither Raman nor infrared", "gruneisen_parameter": 0.74, "slope_cm-1_per_GPa": 5.6, "kinetic_energy_and_motion": "Mg 99%"}, {"frequency_cm-1": 308, "symmetry": "B1u", "allowed_in": "infrared", "gruneisen_parameter": 0.86, "slope_cm-1_per_GPa": 6.5, "kinetic_energy_and_motion": "Mg 93%"}, {"frequency_cm-1": 364, "symmetry": "Ag", "allowed_in": "Raman", "gruneisen_parameter": 1.28, "slope_cm-1_per_GPa": 11.5, "kinetic_energy_and_motion": "H 95%"}, {"frequency_cm-1": 390, "symmetry": "B2g", "allowed_in": "Raman", "gruneisen_parameter": 1.26, "slope_cm-1_per_GPa": 12.1, "kinetic_energy_and_motion": "H 100%"}, {"frequency_cm-1": 406, "symmetry": "B1g", "allowed_in": "Raman", "gruneisen_parameter": 1.13, "slope_cm-1_per_GPa": 11.3, "kinetic_energy_and_motion": "H 100%"}, {"frequency_cm-1": 541, "symmetry": "B2u", "allowed_in": "infrared", "gruneisen_parameter": 0.54, "slope_cm-1_per_GPa": 7.3, "kinetic_energy_and_motion": "H 88%"}, {"frequency_cm-1": 554, "symmetry": "Ag", "allowed_in": "Raman", "gruneisen_parameter": 1.01, "slope_cm-1_per_GPa": 13.8, "kinetic_energy_and_motion": "H 99%"}, {"frequency_cm-1": 574, "symmetry": "Au", "allowed_in": "neither Raman nor infrared", "gruneisen_parameter": 0.39, "slope_cm-1_per_GPa": 5.5, "kinetic_energy_and_motion": "H 97%"}, {"frequency_cm-1": 593, "symmetry": "B3u", "allowed_in": "infrared", "gruneisen_parameter": 0.8, "slope_cm-1_per_GPa": 11.6, "kinetic_energy_and_motion": "H 91%"}, {"frequency_cm-1": 599, "symmetry": "B1u", "allowed_in": "infrared", "gruneisen_parameter": 0.61, "slope_cm-1_per_GPa": 9.1, "kinetic_energy_and_motion": "H 94%"}, {"frequency_cm-1": 638, "symmetry": "B3u", "allowed_in": "infrared", "gruneisen_parameter": 0.63, "slope_cm-1_per_GPa": 10.0, "kinetic_energy_and_motion": "H 97%"}, {"frequency_cm-1": 654, "symmetry": "B3g", "allowed_in": "Raman", "gruneisen_parameter": 0.47, "slope_cm-1_per_GPa": 7.5, "kinetic_energy_and_motion": "H 99%"}, {"frequency_cm-1": 687, "symmetry": "Ag", "allowed_in": "Raman", "gruneisen_parameter": 0.88, "slope_cm-1_per_GPa": 14.8, "kinetic_energy_and_motion": "H 100%"}, {"frequency_cm-1": 717, "symmetry": "B1g", "allowed_in": "Raman", "gruneisen_parameter": 0.94, "slope_cm-1_per_GPa": 16.6, "kinetic_energy_and_motion": "H 99%"}, {"frequency_cm-1": 720, "symmetry": "B2u", "allowed_in": "infrared", "gruneisen_parameter": 1.29, "slope_cm-1_per_GPa": 22.9, "kinetic_energy_and_motion": "H 95%"}, {"frequency_cm-1": 732, "symmetry": "B1u", "allowed_in": "infrared", "gruneisen_parameter": 0.74, "slope_cm-1_per_GPa": 13.4, "kinetic_energy_and_motion": "H 97%"}, {"frequency_cm-1": 747, "symmetry": "Au", "allowed_in": "neither Raman nor infrared", "gruneisen_parameter": 1.1, "slope_cm-1_per_GPa": 20.3, "kinetic_energy_and_motion": "H 98%"}, {"frequency_cm-1": 755, "symmetry": "B2g", "allowed_in": "Raman", "gruneisen_parameter": 0.79, "slope_cm-1_per_GPa": 14.6, "kinetic_energy_and_motion": "H 100%"}, {"frequency_cm-1": 771, "symmetry": "B1u", "allowed_in": "infrared", "gruneisen_parameter": 0.87, "slope_cm-1_per_GPa": 16.5, "kinetic_energy_and_motion": "H 96%"}, {"frequency_cm-1": 830, "symmetry": "B1u", "allowed_in": "infrared", "gruneisen_parameter": 0.8, "slope_cm-1_per_GPa": 16.3, "kinetic_energy_and_motion": "H 99%"}, {"frequency_cm-1": 870, "symmetry": "B3u", "allowed_in": "infrared", "gruneisen_parameter": 0.76, "slope_cm-1_per_GPa": 16.3, "kinetic_energy_and_motion": "H 97%"}, {"frequency_cm-1": 894, "symmetry": "B2g", "allowed_in": "Raman", "gruneisen_parameter": 0.46, "slope_cm-1_per_GPa": 10.1, "kinetic_energy_and_motion": "H 100%"}, {"frequency_cm-1": 934, "symmetry": "B3g", "allowed_in": "Raman", "gruneisen_parameter": 0.65, "slope_cm-1_per_GPa": 14.9, "kinetic_energy_and_motion": "H 100%"}, {"frequency_cm-1": 947, "symmetry": "Ag", "allowed_in": "Raman", "gruneisen_parameter": 0.64, "slope_cm-1_per_GPa": 15.0, "kinetic_energy_and_motion": "H 100%"}, {"frequency_cm-1": 955, "symmetry": "B3u", "allowed_in": "infrared", "gruneisen_parameter": 0.59, "slope_cm-1_per_GPa": 13.8, "kinetic_energy_and_motion": "H 96%"}, {"frequency_cm-1": 967, "symmetry": "B2g", "allowed_in": "Raman", "gruneisen_parameter": 0.68, "slope_cm-1_per_GPa": 16.1, "kinetic_energy_and_motion": "H 100%"}, {"frequency_cm-1": 1126, "symmetry": "Ag", "allowed_in": "Raman", "gruneisen_parameter": 1.57, "slope_cm-1_per_GPa": 43.6, "kinetic_energy_and_motion": "H 100%; stretches Mg–H"}, {"frequency_cm-1": 1136, "symmetry": "B1g", "allowed_in": "Raman", "gruneisen_parameter": 1.55, "slope_cm-1_per_GPa": 43.3, "kinetic_energy_and_motion": "H 100%; stretches Mg–H"}, {"frequency_cm-1": 1136, "symmetry": "B3g", "allowed_in": "Raman", "gruneisen_parameter": 1.58, "slope_cm-1_per_GPa": 44.2, "kinetic_energy_and_motion": "H 100%; stretches Mg–H"}, {"frequency_cm-1": 1275, "symmetry": "B2u", "allowed_in": "infrared", "gruneisen_parameter": 1.16, "slope_cm-1_per_GPa": 36.5, "kinetic_energy_and_motion": "H 99%; stretches Mg–H"}, {"frequency_cm-1": 1277, "symmetry": "Au", "allowed_in": "neither Raman nor infrared", "gruneisen_parameter": 1.26, "slope_cm-1_per_GPa": 39.6, "kinetic_energy_and_motion": "H 99%; stretches Mg–H"}, {"frequency_cm-1": 1292, "symmetry": "B3u", "allowed_in": "infrared", "gruneisen_parameter": 1.11, "slope_cm-1_per_GPa": 35.2, "kinetic_energy_and_motion": "H 99%; stretches Mg–H"}, {"frequency_cm-1": 1300, "symmetry": "Au", "allowed_in": "neither Raman nor infrared", "gruneisen_parameter": 1.15, "slope_cm-1_per_GPa": 36.8, "kinetic_energy_and_motion": "H 99%; stretches Mg–H"}, {"frequency_cm-1": 1304, "symmetry": "B2u", "allowed_in": "infrared", "gruneisen_parameter": 1.15, "slope_cm-1_per_GPa": 36.8, "kinetic_energy_and_motion": "H 99%; stretches Mg–H"}, {"frequency_cm-1": 1316, "symmetry": "B1u", "allowed_in": "infrared", "gruneisen_parameter": 1.1, "slope_cm-1_per_GPa": 35.5, "kinetic_energy_and_motion": "H 99%; stretches Mg–H"}, {"frequency_cm-1": 1399, "symmetry": "B1g", "allowed_in": "Raman", "gruneisen_parameter": 0.99, "slope_cm-1_per_GPa": 34.0, "kinetic_energy_and_motion": "H 100%; stretches Mg–H"}, {"frequency_cm-1": 1450, "symmetry": "B2g", "allowed_in": "Raman", "gruneisen_parameter": 0.89, "slope_cm-1_per_GPa": 31.6, "kinetic_energy_and_motion": "H 100%; stretches Mg–H"}, {"frequency_cm-1": 1491, "symmetry": "B3g", "allowed_in": "Raman", "gruneisen_parameter": 0.85, "slope_cm-1_per_GPa": 31.3, "kinetic_energy_and_motion": "H 100%; stretches Mg–H"}], "bulk_modulus_GPa": 41, "percent_change_of_axes_for_1_percent_of_volume": {"a": 0.33, "b": 0.34, "c": 0.33}}, "ground_state": {"method": "r²SCAN", "program": "dft", "energy_above_hull_meV_per_atom": 0, "magnetic_order": "none"}, "notes_on_the_results": {"notes": ["A separate calculation of its harmonic spectrum, by frozen waves, found no imaginary mode at its own wavevectors."]}, "run_times": {"this_property": ["r²SCAN relaxation in a fixed cell, 6 runs (20 atoms, 200 k-points): from 8 s (2 steps) to 13 s (3 steps) on 16 vCPUs (AMD EPYC), summing to 62 s.", "r²SCAN DFPT Γ-point phonons with their ground state, 3 runs (20 atoms, 36 k-points): 10 to 32 s each on 16 vCPUs, summing to 53 s.", "Together these used 31 vCPU-minutes."]}}